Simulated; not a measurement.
{"property": "binding of a point defect to a dislocation", "host": "GaAs", "host_structure": "zinc-blende", "dislocation": "Lomer edge dislocation", "burgers_vector": "1/2⟨110⟩, 4.01 Å long", "line": "⟨110⟩", "glide_plane": "{001}", "core": "As core", "form": "5/7 ring (rings as seen along the line)", "defect": "O in place of As", "series": ["Substitutes for As, and its vacancy, at the Lomer edge dislocation (As core) in GaAs, by defect", "O in place of As at the dislocations of GaAs, by dislocation"], "definition": "The defect's energy in the perfect crystal less that at its best place found at the core, each over the same cell without it, so that a positive value means attraction. The defect is defined by the atoms added and removed, and may take any shape. The main value has the Fermi level 47% of the way up each method's own gap, which is about as near to the middle as the clean cores stay neutral in HSE06, and on each side the charge that HSE06 makes stable there, among those found. The cores' own bands keep their filling.", "cell": "A periodic cell of 560 atoms, 16.0 Å long along the line, has two straight dislocations of opposite sign. Each lies 20 Å from the nearest other, and the cell was strained to cancel its mean stress, except along the line. The two cores are chemically unlike, and can carry opposite charges, which shifts each one's electrostatic potential. One dislocation takes the defect.", "method": "Plane-wave PAW DFT in our DFT code, at 0 K, with no vibrations or spin–orbit coupling. Every run has a cutoff of 330 eV (the middle of its fade, and below the program's default for many elements), with our DFT code's larger frozen core for As, and Gaussian smearing of 0.01 eV. r²SCAN relaxed the structures, at its own lattice. The values in HSE06 and a dielectric-dependent r²SCAN hybrid (8.6% exact exchange, which is 1/ε∞ in r²SCAN) are single points on those. Each supercell's energy follows our DFT code's search for lower electronic states, magnetic ones included. The reference is a perfect supercell of 576 atoms with the same length along the line. Forces are under 0.02 eV/Å, at the k-point (¼, ¼, ¼). Charged cells have Kumagai and Oba's correction, with r²SCAN's static permittivity (a mean of 13.7), and the two cells are aligned by the potential at the atoms farthest from the cores. A charge counts only where our own test finds its carriers bound to the defect, and not spread through the cell or along a core. A carrier that only a hybrid's own relaxation would trap is missed.", "search": "At the core the learned potential PET-MAD made 56 relaxations, from unlike sites and from random leaps. At each charge of the main search another learned potential relaxed 36 starts. DFT relaxed 16 structures: the lowest of those and some sites picked for their strain or bonding, and at other charges its own lowest and some with a bond opened. The perfect crystal was searched likewise, with 9 in DFT.", "known_errors": "This kind of calculation missed its small check against measurements. In Si, r²SCAN binds neutral O 44% and neutral B 90% more strongly than measured, and neutral Au 53% more weakly, though measurements average over sites. A weaker check of sites, mostly against images of nitride alloys, passed with 9 of 10: in eight cases in GaN, AlN and diamond (four from one experiment) r²SCAN puts the solute on the observed side of the core, as its size alone would, and in GaN it picks the dislocation that gathers more Al, but not the one that gathers more Mg. Binding energies in other hosts, and the charge levels, are unchecked. In 15 repeats, a cell with 1.8 times the atoms changed r²SCAN's binding by 0.025 eV (3%) on average, and by up to 0.08 eV (20%) for a charged dopant in GaAs. In 5, a longer line changed it by 0.016 eV (1%) on average. In 29 random cases, two searches from different seeds, one twice as wide and neither with exchanges of atoms, gave main values within 0.05 eV in 25. For a vacancy and an interstitial in SiC they differed by 0.6 and 0.7 eV (19 and 66%). In 6 cases the energy at some charge differed by over 0.1 eV, so the other charges and the levels are less sure. On 67 bindings in 14 semiconductors, r²SCAN in VASP differed by 0.024 eV (2%) on average, and at most by 0.18 eV (43%), for Cu in InP. That leaves out five in which VASP ended in another spin state, and those in which it gave no value. In 58 tests of r²SCAN, PBEsol and RPBE on small cells, these settings gave forces within 0.5% of those at 600 eV with the default cores.", "doubts": ["A charged defect's binding here includes the electrostatic potential of a charged line, which depends on the distance to the other core, and in a real crystal on its screening.", "Some of these results are doubtful; see the notes after them."], "charge": {"at_the_core": 1, "in_the_perfect_crystal": 1}, "binding_energy_eV": {"r²SCAN": 1.43, "HSE06": 1.42, "dielectric-dependent r²SCAN hybrid": 1.43}, "agreement": "All find attraction. They span 0.01 eV, or 1% of their mean size.", "by_charge": {"+1": {"r²SCAN at the core": "4 Ga at 2.02–2.16 Å, 0.0 μB", "r²SCAN in the perfect crystal": "3 Ga at 2.01 Å, 0.0 μB", "binding_eV": {"r²SCAN": 1.43, "HSE06": 1.42}}, "0": {"r²SCAN at the core": "leaves holes in a band", "r²SCAN in the perfect crystal": "3 Ga at 2.00 Å, 1.0 μB"}, "−1": {"r²SCAN at the core": "3 Ga at 1.95–1.96 Å, 0.0 μB", "r²SCAN in the perfect crystal": "3 Ga at 1.93–2.03 Å, 0.0 μB", "binding_eV": {"r²SCAN": 2.03, "HSE06": 2.05}}, "−3": {"r²SCAN at the core": "leaves electrons in a band", "r²SCAN in the perfect crystal": "leaves electrons in a band"}}, "charge_levels": {"about": "Transitions between the charges that count, in eV above the perfect crystal's valence edge, so with no shallow, hydrogen-like ones. HSE06 has only the charges that r²SCAN makes stable in or near its gap, at the core or in the crystal. The core's are given only within the window in which the clean core stays neutral, as judged by the clean array's bands and by opening a bond to trap two carriers.", "r²SCAN": {"crystal's_gap": 0.96, "in_the_perfect_crystal": {"+1/−1": 0.72}, "window": [0.24, 0.37], "at_the_core": "none found", "binding_eV_with_the_Fermi_level_at_the_window's_ends": [1.43, 1.43]}, "HSE06": {"crystal's_gap": 1.36, "in_the_perfect_crystal": {"+1/−1": 0.97}, "window": [0.28, 0.69], "at_the_core": {"+1/−1": 0.66}, "binding_eV_with_the_Fermi_level_at_the_window's_ends": [1.42, 1.48]}}, "by_place": {"about": "r²SCAN's binding at each unlike place that it relaxed, with the charge +1 there and in the perfect crystal. It leaves out 2 where the defect didn't hold that charge or the other dislocation changed, which may be lower. ", "columns": ["x from the core's middle (Å)", "y", "the clean site's volume (% over the crystal's)", "nearest atoms", "binding (eV)"], "rows": [[0.0, 4.2, -10.4, "4 Ga at 2.02–2.16 Å", 1.43], [3.1, -1.5, 11.9, "3 Ga at 1.98–2.02 Å", 0.23], [-10.5, -7.5, -0.1, "3 Ga at 2.00–2.01 Å", 0.12, "between the dislocations"]]}, "structures_in_r²SCAN": {"about": "Of the main states. Atoms are given in Å from the guest, with z along the line, and at the core y normal to {001}. The crystal's nearest neighbours are 2.45 Å apart. A Löwdin charge depends on its basis, and suits only a comparison of the two places.", "clean_core": {"period_ang": 4.01, "in_8.02_ang_of_line": {"rings_of_3_4_5_or_7_atoms": {"5": 4, "7": 4}, "atoms_without_their_four_usual_neighbours": {"As bonded to 1 As and 3 Ga": 4}}, "shortest_and_longest_bonds_ang": {"Ga–As": [2.36, 2.66], "As–As": [2.49, 2.49]}, "least_and_greatest_bond_angle_deg": [93, 127]}, "at_the_core": {"ang_from_the_core's_middle": 4.2, "side": "the extra half-plane's (compressed)", "clean_site's_Voronoi_volume_percent_over_the_crystal's": -10.4, "clean_site's_neighbours": {"Ga": 4}, "electron's_potential_energy_at_the_clean_site_over_the_far_atoms'_eV": 0.07, "nearest_atoms": "4 Ga at 2.02–2.16 Å", "ang_off_its_site": 0.12, "host_atoms_that_moved_over_0.3_bonds": 0, "Lowdin_charge_e": -0.64, "moment_added_to_the_cell_muB": 0.0, "charge_correction_eV": 0.06, "atoms": ["O 0.00 0.00 0.00", "Ga 1.56 -1.28 0.00", "Ga -1.56 -1.28 0.00", "Ga 0.00 1.24 -1.77", "Ga 0.00 1.24 1.77", "As -1.23 -2.74 -1.97", "As 1.23 -2.73 -1.97", "As 1.23 -2.73 1.97", "As -1.23 -2.74 1.97", "As 3.67 -0.18 0.00", "As -3.67 -0.18 0.00", "As -1.97 2.59 -1.93", "As 1.97 2.59 -1.93", "As 1.96 2.59 1.93", "As -1.96 2.59 1.93", "As 0.00 0.12 -3.92", "As 0.00 0.13 3.92"]}, "in_the_perfect_crystal": {"nearest_atoms": "3 Ga at 2.01 Å", "ang_off_its_site": 0.49, "host_atoms_that_moved_over_0.3_bonds": 0, "Lowdin_charge_e": -0.67, "moment_added_to_the_cell_muB": 0.0, "charge_correction_eV": 0.06, "atoms": ["O 0.00 0.00 0.00", "Ga -1.16 0.82 1.43", "Ga -0.16 -1.99 -0.28", "Ga 1.82 0.82 -0.28", "Ga -1.61 1.14 -2.79", "As -0.19 0.14 3.59", "As 0.94 -3.07 1.63", "As 3.21 0.14 1.63", "As -1.34 3.32 1.52", "As -3.57 0.15 1.52", "As 3.12 0.15 -2.32", "As 0.89 -2.99 -2.32", "As 2.00 3.32 -0.39", "As -2.46 -2.99 -0.39", "Ga 3.26 -2.31 1.64", "Ga -0.22 -2.31 3.65", "Ga 2.10 0.97 3.65"]}}, "notes_on_the_results": {"doubts": ["In r²SCAN the clean cell would itself take up charge at that Fermi level, so the neutral line isn't the true reference there.", "So whatever happens over about 5 Å from a core may owe more to the cell than to a lone dislocation."]}, "run_times": ["r²SCAN relaxation of the host alone in the dipole's cell, with a search for lower electronic states, in our DFT code (560 atoms): 49 s on one H200.", "a search of a defect's sites and shapes, with the learned potential PET-MAD, 2 runs (560 to 576 atoms): 296 to 309 s each on 16 vCPUs (AMD EPYC, Intel Xeon).", "r²SCAN relaxation of the defect in the dipole's cell, with a search for lower electronic states, in our DFT code, 16 runs (560 atoms): 45 to 108 s each on one H100.", "relaxations with a learned potential, and not DFT, 8 runs (560 to 576 atoms): 5 to 10 s each on one shared H100.", "r²SCAN relaxation of the host after the guest has left, in the dipole's cell, with a search for lower electronic states, in our DFT code (560 atoms): 54 s on one H100.", "HSE06 single point of the defect in the dipole's cell, with a search for lower electronic states, in our DFT code, 2 runs (560 atoms): 100 s each on one H100.", "HSE06 single point of the host alone in the dipole's cell, with a search for lower electronic states, in our DFT code (560 atoms): 83 s on one H200.", "r²SCAN relaxation of carriers that the clean core traps, in the dipole's cell, with a search for lower electronic states, in our DFT code (560 atoms): 52 s on one H100.", "r²SCAN relaxation of carriers that the clean core traps, in the dipole's cell, with a search for lower electronic states, in our DFT code (560 atoms): 59 s on one H200.", "dielectric-dependent r²SCAN hybrid single point of the defect in the dipole's cell, with a search for lower electronic states, in our DFT code (560 atoms): 124 s on one H100.", "dielectric-dependent r²SCAN hybrid single point of the host alone in the dipole's cell, with a search for lower electronic states, in our DFT code (560 atoms): 116 s on one H200.", "r²SCAN relaxation of the host alone in the perfect supercell, with a search for lower electronic states, in our DFT code (576 atoms): 41 s on one H100.", "r²SCAN relaxation of the defect in the perfect supercell, with a search for lower electronic states, in our DFT code, 9 runs (576 atoms): 45 to 112 s each on one H100.", "HSE06 single point of the defect in the perfect supercell, with a search for lower electronic states, in our DFT code, 2 runs (576 atoms): 108 to 112 s each on one H100.", "HSE06 single point of the host alone in the perfect supercell, with a search for lower electronic states, in our DFT code (576 atoms): 87 s on one H200.", "dielectric-dependent r²SCAN hybrid single point of the defect in the perfect supercell, with a search for lower electronic states, in our DFT code (576 atoms): 129 s on one H100.", "dielectric-dependent r²SCAN hybrid single point of the host alone in the perfect supercell, with a search for lower electronic states, in our DFT code (576 atoms): 114 s on one H200."]}